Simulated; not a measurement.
{"formula": "AgCuSc2O4", "space_group": "P-6m2", "property": "relaxed structure and formation energy", "method": {"name": "r²SCAN", "program": "dft", "known_error": "On oxides and halides in our tests, it missed measured formation enthalpies by 0.07 eV per atom and volumes by 1% on average. Its competing phases and elements may have used any of our builds. Put on one zero, their energies agreed within 0.13 meV per atom in nine of ten, but about one magnetic run in fifty ended in another state."}, "notes": ["A learned potential took the relaxation's first steps, and DFT finished it. No distortion of lower symmetry was looked for, except any that an order of spins or orbitals brings, so the crystal may be unstable against one.", "The hull is built from a list of measured and predicted phases of these elements, in the same method. Most of those were relaxed by a learned potential and then loosely by DFT, which in a few left the potential's cell as it was.", "In our tests the cohesive energies of 22 transition metals missed by 0.4 eV per atom on average, and a compound carries its elements' errors in proportion.", "A label such as O1 counts that element's sites, in the structure's order.", "Our list of phases has no other structure of this formula, so none was compared.", "r²SCAN binds monovalent Cu in oxides too weakly against divalent Cu and the metal, by about 0.1 eV for each Cu atom in our test against measurement. So it makes Cu₂O unstable against CuO and Cu, though the real one is stable.", "r²SCAN puts Cu's and Ag's filled d levels too high, so such a compound's gap is typically 0.8 to 1.5 eV too narrow, and can close."], "values": {"formation_energy_eV_per_atom": -2.545, "energy_above_hull_meV_per_atom": 59, "cohesive_energy_eV_per_atom": 5.82, "band_gap_eV": 2.01, "gap_is_direct": false, "least_direct_gap_eV": 2.53, "density_g_per_cm3": 5.1, "volume_Å3_per_atom": 13.25, "magnetic_order": "none", "dimensions_of_bonding": 3, "is_polar": false, "nearest_neighbours_Å": {"Cu–O": 1.82, "Ag–O": 2.08, "Sc–O": 2.11}, "neighbours": {"Ag": "2 O at 2.08 Å (180° apart)", "Cu": "2 O at 1.82 Å (180° apart)", "Sc": "6 O (3 at 2.11 and 3 at 2.12 Å) [ScO₆ octahedron, angles 81 to 99°]", "O1": "1 Ag at 2.08 Å and 3 Sc at 2.12 Å", "O2": "1 Cu at 1.82 Å and 3 Sc at 2.11 Å"}, "shortest_distances_of_other_pairs_Å": {"Ag–Ag": 3.21, "Cu–Cu": 3.21, "Sc–Sc": 3.21, "Cu–Sc": 3.39, "Ag–Sc": 3.61}, "lowest_mixture_of_other_formulas": [{"formula": "Sc2O3", "space_group": "Ia-3", "share_of_atoms": 0.625, "formation_energy_eV_per_atom": -3.857, "structure_is_from": "the Materials Project"}, {"formula": "CuO", "space_group": "C2/c", "share_of_atoms": 0.25, "formation_energy_eV_per_atom": -0.771, "structure_is_from": "the Materials Project"}, {"formula": "Ag", "share_of_atoms": 0.125}], "energy_above_that_mixture_meV_per_atom": 59}, "structure": {"cell": {"a": 3.21, "c": 11.877}, "sites": [["Ag", "1a", 0, 0, 0], ["Cu", "1d", "1/3", "2/3", 0.5], ["Sc", "2i", "2/3", "1/3", 0.2608], ["O", "2g", 0, 0, 0.1748], ["O", "2h", "1/3", "2/3", 0.3467]], "relaxed_in": "r²SCAN", "before_relaxation": {"source": "a calculated one from the Open Quantum Materials Database", "space_group": "P-6m2", "cell": {"a": 3.204, "c": 11.975}, "sites": [["Ag", "1a", 0, 0, 0], ["Cu", "1d", "1/3", "2/3", 0.5], ["Sc", "2i", "2/3", "1/3", 0.2608], ["O", "2g", 0, 0, 0.1746], ["O", "2h", "1/3", "2/3", 0.3473]]}}, "notes_on_the_results": {"notes": ["Through its 6 O, Sc shares edges with 6 Sc. That count leaves out Ag and Cu.", "The formation energy is relative to fcc Ag, fcc Cu, hcp Sc (ferromagnetic in r²SCAN, unlike the real metal; the moments lower that metal by about 40 meV per Sc atom) and O₂ molecules.", "No moments survive from a start with parallel spins.", "The band gap is indirect, from H to Γ. The least direct gap lies at M."]}, "run_times": {"relaxation_and_ground_state": ["The learned potential PET-MAD, first guess at the structure, which DFT may not use (8 atoms): 12 s on 4 vCPUs (Intel Xeon).", "r²SCAN single point, 2 runs (8 atoms): 13 s (98 k-points, spin-polarised) and 15 s (576 k-points) on 4 vCPUs (AMD EPYC).", "r²SCAN relaxation (8 atoms, 98 k-points, 5 steps): 15 s on 4 vCPUs (AMD EPYC).", "r²SCAN single point with band energies, 2 runs (8 atoms, 98 k-points): 10 s (bands at 35 k-points) and 12 s (bands at 79 k-points) on 4 vCPUs (AMD EPYC).", "Together these used 5.1 vCPU-minutes."]}}